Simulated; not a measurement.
{"material": "amorphous As₁₈Sb₁₁Sn₈Se₆₃", "nominal_atomic_percent": {"As": 18.0, "Sb": 11.0, "Se": 63.0, "Sn": 8.0}, "how_its_cells_were_made": "A learned potential (a NEP) cooled 6 melts of about 100 atoms (starting temperature 1200 K) at 0.7 K/ps, under 0.3 GPa, and another, PET-MAD, annealed them. VASP, in r²SCAN+rVV10 without spin, then relaxed each glass's atoms and volume at 0 K. The melts were cooled under a load, which was chosen to bring six trial glasses near their measured densities. So fast a quench leaves more disorder than a real glass has, and the composition may really crystallise or unmix.", "cell": "Number 1 of 6. One cell's values scatter about the glass's.", "atoms_in_the_cell": {"As": 17, "Sb": 11, "Se": 61, "Sn": 8}, "structure": {"method": "A learned potential's quench, last relaxed in r²SCAN+rVV10 by our DFT code.", "cubic_cell_side_angstrom": 14.206, "positions_angstrom": {"As": [[10.21, 0.55, 7.41], [7.11, 6.48, 10.86], [13.87, 9.62, 1.0], [4.17, 2.74, 10.53], [8.22, 12.74, 10.89], [14.17, 11.93, 5.41], [10.33, 8.97, 7.66], [8.8, 4.09, 13.38], [11.69, 12.1, 9.56], [11.52, 10.99, 3.23], [6.7, 5.36, 3.07], [1.99, 9.87, 11.82], [5.96, 1.04, 2.92], [13.64, 3.93, 4.77], [9.33, 5.68, 10.02], [3.7, 3.79, 7.62], [7.57, 2.52, 8.08]], "Sb": [[0.51, 1.21, 11.19], [8.29, 11.98, 5.0], [12.56, 4.94, 12.18], [6.71, 7.94, 7.62], [4.52, 11.69, 3.43], [0.0, 7.86, 6.94], [12.76, 12.64, 13.23], [0.67, 5.95, 1.41], [4.38, 7.9, 2.23], [11.86, 7.23, 3.45], [3.13, 12.11, 7.99]], "Se": [[12.09, 8.94, 5.86], [1.5, 8.19, 0.34], [13.84, 9.45, 8.93], [6.56, 7.67, 3.72], [11.37, 4.97, 4.86], [9.0, 7.36, 6.5], [13.78, 12.19, 10.8], [10.65, 2.85, 0.01], [12.37, 6.34, 0.86], [13.39, 3.26, 2.44], [7.63, 8.68, 9.97], [2.53, 2.78, 4.31], [10.95, 6.96, 11.31], [11.76, 12.55, 5.13], [6.62, 4.99, 5.46], [9.13, 11.01, 7.46], [0.25, 7.03, 3.76], [2.94, 12.08, 11.6], [7.03, 13.16, 2.42], [5.6, 6.52, 0.24], [9.94, 2.94, 7.68], [3.81, 0.87, 1.8], [4.29, 13.85, 14.1], [9.07, 5.76, 2.34], [7.25, 8.04, 13.72], [1.05, 13.42, 3.88], [6.67, 2.64, 5.84], [9.32, 10.09, 3.57], [10.35, 9.26, 0.25], [6.94, 2.34, 1.14], [8.57, 0.49, 12.29], [3.9, 13.9, 6.31], [4.11, 8.65, 11.8], [3.02, 5.76, 8.82], [0.65, 11.71, 0.34], [1.76, 2.43, 8.26], [12.97, 5.71, 7.76], [11.1, 0.22, 9.65], [9.41, 3.55, 11.12], [6.41, 5.54, 8.69], [2.65, 4.7, 5.65], [2.66, 9.96, 4.19], [12.35, 9.51, 13.29], [5.65, 11.33, 8.56], [0.2, 13.2, 7.42], [7.82, 0.13, 7.76], [0.48, 6.21, 11.55], [9.81, 1.56, 3.75], [2.83, 9.82, 6.56], [13.06, 1.86, 5.87], [4.86, 10.23, 1.27], [5.63, 3.61, 12.24], [12.97, 3.13, 10.21], [5.05, 0.54, 10.4], [1.91, 9.06, 9.54], [6.96, 11.59, 12.61], [13.8, 0.9, 13.56], [10.16, 11.35, 11.31], [6.11, 10.63, 5.22], [11.1, 12.59, 1.54], [2.35, 2.72, 12.16]], "Sn": [[0.62, 4.84, 9.32], [1.51, 0.88, 5.96], [9.57, 6.77, 13.83], [6.07, 1.12, 12.86], [10.72, 3.64, 2.55], [12.5, 0.43, 3.35], [9.09, 0.48, 1.23], [5.13, 10.86, 10.99]]}}, "density": {"method": "The volume that VASP's r²SCAN+rVV10 gave after the learned potential's quench.", "known_error": "It was about 4% under the measured density in 32 chalcogenide glasses and films.", "g_per_cm3": 4.85}, "thermal_conductivity": {"method": "Calculated by the harmonic theory of Allen and Feldman, in r²SCAN+rVV10 without spin, by our plane-wave PAW DFT code. That relaxed the cell's atoms again at its volume, to 0.003 eV/Å, and found its force constants by perturbation theory, at 300 eV and Γ. They were interpolated to 4×4×4 wavevectors, with the long-ranged forces of the Born charges. A mode's diffusivity sums its couplings to the others by the heat flux, and we gave that sum's delta function a Gaussian's standard deviation of 0.37 meV, which is four spacings of the lower half of the modes. The modes have Bose–Einstein statistics, and the structure is frozen at every temperature. Anharmonicity, the long free paths of sound waves, any electrons' heat and a film's interfaces are left out.", "known_error": "It usually reads low, and it failed its check on changes. For about 35 chalcogenide glasses and films at room temperature, it gave a median of about 0.75 of the measured value, and 0.6 to 1.15 for eight in ten. Most bulk selenides read about 0.7, as did Ge₂Sb₂Te₅, the best-measured film, while one laboratory's films and two Te-rich glasses mostly read high. It followed the changes among bulk Ge–Ga–Se glasses, but among like tellurides it did worse than assuming none. Other temperatures are unchecked, and many such glasses soften or crystallise below 600 K.", "cautions": ["Some of these results are doubtful; see the notes after them."], "at_300_k_w_per_m_k": 0.156, "along_x_y_and_z_at_300_k_w_per_m_k": [0.152, 0.159, 0.156], "by_temperature_w_per_m_k": {"100 K": 0.141, "150 K": 0.149, "200 K": 0.153, "250 K": 0.155, "300 K": 0.156, "400 K": 0.157, "500 K": 0.157, "600 K": 0.157}, "notes_on_the_results": {"cautions": ["In this cell, some interpolated modes away from Γ are imaginary, and are left out."]}}, "run_times": ["r²SCAN+rVV10 relaxation, perturbation theory with a field and Allen–Feldman sums in our DFT code (97 atoms): 943 s on 16 vCPUs (AMD EPYC)."]}